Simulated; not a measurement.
{"material": "amorphous SiO₂/largely crystalline HfO₂ with an oxide layer of 50% Ta and 50% Y", "family": "dipole layers between amorphous silica and largely crystalline hafnia", "design": {"dopant": "Y", "codopant": "Ta", "share": 50}, "added_cations_1e14_per_cm2": {"Ta": 3.63, "Y": 3.63}, "method": "Learned potentials made this structure. NEP89 quenched the two films, and PET-MAD relaxed them, and then, with every mass set to 25 u, melted the middle of the stack at 5000 K, held it at 3200 K for 4.5 ps, cooled it to 1400 K in 9 ps and then to 100 K, and relaxed it. r²SCAN at 500 eV (PAW, Γ point, dipole correction) then relaxed it for up to 12 steps, towards 0.12 eV/Å. Atoms tagged 0 stayed where the potentials put them, and those tagged 2 moved as one body. The undoped stacks' and crystalline oxides' values were calculated beforehand in the DFT code, with the same PAW files. A threshold shift is the vacuum step of a blank, which is the same stack with a layer of HfO₂, less this stack's.", "check_against_measurements": "This method missed its check: for six elements, differences between mean shifts were 0.32 V off, where 0.25 was allowed and predicting no change gives 0.44. That supports a large change's direction, and not its size. The other quantities are unchecked. Measured with Y alone, in other stacks: −0.14 V for 0.1 nm of its oxide, and −0.22 V for 0.7 nm (Zheng et al., IEEE Transactions on Electron Devices, 2022).", "limits": "There is no silicon channel, gate metal or fixed charge, and the layer was put at the interface by hand. The potentials have no explicit long-range electrostatics. PET-MAD's energies favour large dipoles more than r²SCAN's do, so it probably exaggerates differences between layers. The slab's free faces can set its gap. The melt's height is fixed by an assumed volume for each oxide, which the added thickness mostly repeats.", "note": "This is one small glass. Its step scatters from glass to glass by 0.6 to 1.2 V, depending on the layer, so only the mean of many is a prediction. A state's shares are as the DFT code divides it among the atoms, and another division would give other shares.", "zero_of_the_shifts": "The blank only adds HfO₂ to HfO₂, which should shift nothing, yet its vacuum step lies 0.26 ± 0.05 V from that of the stack with no layer, for an unknown cause. So the zero of these shifts is unsure by about that much, and those from the blank were mostly more negative than the measured ones. This layer's mean shift is negative from the blank and positive from the stack with no layer, so the calculation doesn't show which way it moves a threshold.", "threshold_shift_of_all_cells_V": {"mean": -0.255, "standard_error": 0.076, "cells": 125, "mean_from_the_stack_with_no_layer": 0.014}, "left_out_of_the_mean_because": "the gap was under 0.2 eV", "r2SCAN": {"vacuum_step_hafnia_less_silica_eV": -0.049, "slab_gap_eV": 0.044, "highest_filled_state_shares": {"O": 0.95, "Si": 0.0, "Hf": 0.04, "Y": 0.0, "Ta": 0.0}, "lowest_empty_state_shares": {"O": 0.42, "Si": 0.58, "Hf": 0.0, "Y": 0.0, "Ta": 0.0}, "threshold_shift_V": -1.412, "largest_force_left_eV_per_angstrom": 0.048, "dopants": {"Ta": {"effective_coordination_number": 5.08, "oxygen_bond_angstrom": 1.944, "share_of_its_oxygens_on_Si": 0.18, "share_of_its_oxygens_on_Hf": 0.65}, "Y": {"effective_coordination_number": 4.54, "oxygen_bond_angstrom": 2.22, "share_of_its_oxygens_on_Si": 0.71, "share_of_its_oxygens_on_Hf": 0.21}}, "Si_O_Si_bridges": 39, "oxygens_on_one_Si": 17, "O_O_bonds": 0}, "structure_from_the_learned_potentials": {"cell_angstrom": [10.5, 10.5, 30.0], "elements": "O Si O O O O O O O O O O O Si Si Si O O Si Si O O O O Si Si O Si Si O Si O Si O O O O Si O Si Si O O O Si O O O O O Si O O O O O O O Si O Si O Si O O Si Si Si Si O O O Hf O O Hf Hf O O O O O O O O O O O O Hf O O O Hf O Hf O O O O O O Hf O Hf O O Hf Hf Hf O O Hf O O O Hf Hf O O O O Hf O Hf Hf O Hf O Hf O Hf O O Hf Hf O O O Hf O O O Hf O O O O Y Ta Ta O O Y O O Ta O Ta O Y O Y O O O O O", "tags": "011001110001000011001101111100011001001110000010100101100001111000110011111211222221112122211112112122211122112122221122112121221122211222111212111111111111111111111111", "positions_angstrom": [[9.02, 7.674, 6.344], [6.505, 8.641, 14.216], [3.2, 7.497, 11.01], [6.569, 7.898, 8.954], [5.704, 0.952, 7.996], [2.459, 8.989, 13.0], [5.557, 9.307, 15.396], [2.599, 1.748, 10.015], [7.184, 9.766, 6.406], [5.627, 4.313, 5.778], [6.888, 3.154, 7.663], [8.152, 2.449, 14.118], [9.786, 10.264, 6.304], [10.114, 6.482, 6.682], [3.222, 9.884, 6.624], [6.782, 3.162, 6.034], [10.3, 7.915, 13.096], [5.97, 4.518, 14.639], [4.653, 4.762, 7.044], [9.652, 3.538, 6.319], [3.89, 4.4, 16.566], [0.502, 7.765, 10.533], [3.261, 10.345, 8.176], [5.756, 2.813, 9.994], [2.909, 5.611, 16.198], [1.856, 6.97, 10.211], [2.156, 9.775, 10.402], [9.982, 8.485, 11.599], [9.175, 4.836, 8.941], [6.327, 1.685, 5.544], [5.993, 0.391, 6.472], [6.937, 10.142, 10.39], [3.105, 9.079, 11.553], [0.166, 2.249, 6.177], [3.303, 5.57, 6.619], [10.187, 5.028, 12.843], [5.41, 5.811, 8.01], [2.508, 6.942, 7.036], [4.567, 9.756, 11.414], [5.399, 2.932, 11.557], [7.731, 8.903, 9.704], [2.224, 7.022, 8.629], [3.272, 8.268, 6.544], [9.987, 6.098, 8.274], [8.67, 9.215, 6.835], [1.891, 0.118, 6.003], [8.516, 8.108, 10.881], [4.352, 3.371, 7.88], [5.866, 1.487, 12.103], [10.084, 5.055, 5.872], [0.534, 0.724, 6.706], [9.704, 4.41, 10.385], [1.067, 7.062, 6.325], [2.3, 1.176, 12.708], [2.852, 6.017, 14.602], [8.748, 9.251, 8.456], [8.274, 3.358, 5.463], [9.363, 3.619, 7.902], [5.638, 2.512, 8.469], [3.807, 3.225, 11.842], [6.007, 10.405, 11.727], [0.207, 3.978, 21.026], [0.412, 4.573, 11.469], [4.597, 10.316, 5.904], [0.81, 0.624, 8.336], [6.348, 6.304, 9.209], [2.451, 2.261, 11.577], [8.318, 5.945, 16.587], [2.168, 0.381, 9.226], [7.698, 5.417, 9.205], [6.661, 9.724, 13.011], [1.604, 5.484, 10.825], [0.174, 7.295, 18.39], [7.141, 5.975, 20.652], [7.274, 3.529, 20.823], [1.979, 0.753, 24.105], [1.775, 9.898, 20.357], [9.194, 9.115, 18.591], [3.728, 7.152, 24.536], [3.728, 9.959, 24.477], [7.227, 9.961, 24.485], [7.23, 1.902, 24.535], [3.729, 4.709, 24.482], [7.149, 8.828, 20.773], [0.211, 0.728, 20.588], [3.817, 3.554, 20.923], [8.969, 4.756, 22.529], [7.999, 8.519, 14.815], [8.978, 7.477, 22.721], [8.978, 0.755, 24.107], [5.477, 10.004, 22.523], [1.856, 8.223, 19.065], [9.699, 5.556, 17.351], [5.416, 10.252, 20.182], [7.944, 7.43, 17.214], [1.979, 6.004, 24.109], [1.045, 5.465, 18.914], [1.76, 3.054, 19.029], [8.968, 10.004, 22.523], [5.773, 0.978, 18.489], [7.227, 4.712, 24.49], [5.478, 4.756, 22.528], [5.48, 0.754, 24.109], [3.413, 0.709, 19.775], [5.393, 4.896, 20.305], [7.474, 2.571, 17.032], [3.729, 1.9, 24.535], [0.23, 3.34, 23.009], [7.289, 2.429, 19.061], [2.093, 4.504, 20.432], [1.976, 4.751, 22.527], [9.216, 3.446, 18.901], [3.731, 8.589, 23.006], [1.98, 2.225, 22.717], [5.479, 7.477, 22.723], [1.976, 10.0, 22.522], [3.832, 7.553, 18.943], [8.948, 4.821, 20.442], [0.227, 9.959, 24.475], [0.23, 7.152, 24.535], [3.814, 8.867, 20.769], [0.148, 8.696, 20.934], [0.229, 8.589, 23.005], [7.589, 0.172, 16.56], [7.229, 3.345, 23.012], [7.259, 7.469, 19.273], [7.23, 7.153, 24.537], [3.73, 3.34, 23.009], [7.456, 0.806, 20.265], [9.152, 10.117, 20.432], [0.231, 1.9, 24.534], [8.978, 6.006, 24.112], [5.481, 2.227, 22.723], [5.46, 8.94, 18.654], [5.746, 3.757, 16.479], [5.48, 6.005, 24.113], [8.979, 2.228, 22.721], [0.228, 4.71, 24.48], [1.362, 5.059, 16.318], [8.956, 9.142, 16.406], [3.52, 5.985, 20.204], [1.979, 7.474, 22.719], [9.197, 6.678, 19.639], [7.228, 8.594, 23.009], [6.144, 4.28, 12.063], [9.906, 0.273, 15.389], [3.602, 0.24, 16.992], [0.105, 7.915, 16.399], [4.634, 5.628, 13.366], [2.459, 1.333, 18.072], [5.49, 0.246, 16.667], [5.55, 6.437, 18.892], [8.714, 5.828, 15.014], [7.915, 4.493, 13.469], [5.89, 7.265, 13.634], [9.84, 3.098, 16.232], [0.476, 3.864, 17.631], [10.146, 10.071, 11.763], [8.659, 1.759, 15.725], [1.114, 3.158, 11.682], [0.363, 6.436, 14.542], [7.064, 5.116, 17.036], [0.85, 10.321, 13.488], [3.193, 6.87, 17.164], [5.394, 1.803, 15.748], [1.592, 2.429, 16.782], [1.194, 0.127, 18.383], [5.686, 3.64, 18.744]]}, "structure_after_r2SCAN": {"cell_angstrom": [10.5, 10.5, 30.0], "elements": "O Si O O O O O O O O O O O Si Si Si O O Si Si O O O O Si Si O Si Si O Si O Si O O O O Si O Si Si O O O Si O O O O O Si O O O O O O O Si O Si O Si O O Si Si Si Si O O O Hf O O Hf Hf O O O O O O O O O O O O Hf O O O Hf O Hf O O O O O O Hf O Hf O O Hf Hf Hf O O Hf O O O Hf Hf O O O O Hf O Hf Hf O Hf O Hf O Hf O O Hf Hf O O O Hf O O O Hf O O O O Y Ta Ta O O Y O O Ta O Ta O Y O Y O O O O O", "tags": "011001110001000011001101111100011001001110000010100101100001111000110011111211222221112122211112112122211122112122221122112121221122211222111212111111111111111111111111", "positions_angstrom": [[9.02, 7.674, 6.344], [6.503, 8.474, 14.051], [3.216, 7.483, 10.962], [6.569, 7.898, 8.954], [5.704, 0.952, 7.996], [2.524, 8.968, 12.96], [5.512, 9.04, 15.232], [2.658, 1.73, 9.998], [7.184, 9.766, 6.406], [5.627, 4.313, 5.778], [6.888, 3.154, 7.663], [8.178, 2.229, 13.876], [9.786, 10.264, 6.304], [10.114, 6.482, 6.682], [3.222, 9.884, 6.624], [6.782, 3.162, 6.034], [10.352, 7.885, 13.048], [6.037, 4.312, 14.462], [4.653, 4.762, 7.044], [9.652, 3.538, 6.319], [3.877, 4.201, 16.219], [0.494, 7.734, 10.495], [3.261, 10.345, 8.176], [5.758, 2.759, 9.986], [2.852, 5.406, 15.986], [1.859, 6.953, 10.204], [2.15, 9.76, 10.382], [9.997, 8.465, 11.577], [9.175, 4.836, 8.941], [6.327, 1.685, 5.544], [5.993, 0.391, 6.472], [6.965, 10.17, 10.36], [3.137, 9.066, 11.506], [0.166, 2.249, 6.177], [3.303, 5.57, 6.619], [10.222, 4.951, 12.783], [5.41, 5.811, 8.01], [2.508, 6.942, 7.036], [4.587, 9.755, 11.319], [5.399, 2.908, 11.535], [7.75, 8.918, 9.712], [2.224, 7.022, 8.629], [3.272, 8.268, 6.544], [9.987, 6.098, 8.274], [8.67, 9.215, 6.835], [1.891, 0.118, 6.003], [8.519, 8.088, 10.866], [4.352, 3.371, 7.88], [5.86, 1.472, 12.1], [10.084, 5.055, 5.872], [0.534, 0.724, 6.706], [9.699, 4.383, 10.367], [1.067, 7.062, 6.325], [2.337, 1.149, 12.687], [2.782, 5.903, 14.417], [8.748, 9.251, 8.456], [8.274, 3.358, 5.463], [9.363, 3.619, 7.902], [5.638, 2.512, 8.469], [3.817, 3.22, 11.831], [6.016, 10.396, 11.695], [0.141, 3.678, 20.796], [0.443, 4.523, 11.416], [4.597, 10.316, 5.904], [0.81, 0.624, 8.336], [6.348, 6.304, 9.209], [2.479, 2.231, 11.562], [8.283, 5.724, 16.417], [2.168, 0.381, 9.226], [7.698, 5.417, 9.205], [6.667, 9.664, 12.943], [1.618, 5.449, 10.77], [0.122, 7.08, 18.265], [7.07, 5.677, 20.446], [7.213, 3.233, 20.586], [1.915, 0.46, 23.879], [1.728, 9.651, 20.14], [9.144, 8.867, 18.397], [3.664, 6.859, 24.311], [3.664, 9.666, 24.252], [7.163, 9.668, 24.259], [7.166, 1.609, 24.31], [3.665, 4.416, 24.257], [7.08, 8.547, 20.559], [0.16, 0.452, 20.395], [3.756, 3.269, 20.691], [8.905, 4.463, 22.303], [7.983, 8.301, 14.646], [8.914, 7.184, 22.496], [8.914, 0.462, 23.882], [5.413, 9.711, 22.298], [1.831, 7.989, 18.863], [9.674, 5.341, 17.158], [5.378, 9.961, 19.974], [7.889, 7.2, 17.03], [1.915, 5.71, 23.884], [0.999, 5.222, 18.726], [1.698, 2.802, 18.799], [8.904, 9.711, 22.297], [5.702, 0.719, 18.283], [7.163, 4.418, 24.265], [5.414, 4.462, 22.302], [5.416, 0.461, 23.883], [3.334, 0.442, 19.537], [5.318, 4.611, 20.092], [7.43, 2.338, 16.807], [3.665, 1.607, 24.309], [0.166, 3.047, 22.784], [7.231, 2.158, 18.836], [2.03, 4.227, 20.222], [1.912, 4.458, 22.301], [9.168, 3.184, 18.658], [3.667, 8.296, 22.78], [1.916, 1.932, 22.492], [5.415, 7.184, 22.498], [1.912, 9.707, 22.296], [3.785, 7.286, 18.769], [8.886, 4.532, 20.227], [0.163, 9.666, 24.249], [0.166, 6.859, 24.309], [3.773, 8.602, 20.558], [0.09, 8.4, 20.678], [0.165, 8.296, 22.779], [7.542, -0.052, 16.36], [7.165, 3.052, 22.786], [7.184, 7.171, 19.078], [7.166, 6.86, 24.312], [3.666, 3.047, 22.783], [7.412, 0.527, 20.023], [9.098, 9.852, 20.234], [0.167, 1.607, 24.308], [8.914, 5.713, 23.887], [5.417, 1.934, 22.497], [5.411, 8.667, 18.45], [5.722, 3.517, 16.291], [5.416, 5.712, 23.887], [8.915, 1.935, 22.495], [0.164, 4.417, 24.254], [1.325, 4.832, 16.115], [8.919, 8.932, 16.263], [3.462, 5.713, 20.016], [1.915, 7.181, 22.494], [9.12, 6.391, 19.448], [7.164, 8.301, 22.783], [6.159, 4.294, 11.908], [9.877, 0.058, 15.248], [3.544, 0.002, 16.757], [0.075, 7.716, 16.279], [4.649, 5.484, 13.324], [2.388, 1.082, 17.844], [5.43, 0.016, 16.467], [5.481, 6.146, 18.686], [8.684, 5.651, 14.846], [7.966, 4.308, 13.331], [5.894, 7.15, 13.349], [9.79, 2.87, 16.018], [0.426, 3.632, 17.42], [10.166, 10.046, 11.724], [8.613, 1.535, 15.509], [1.129, 3.103, 11.59], [0.35, 6.334, 14.466], [7.044, 4.871, 16.865], [0.89, 10.257, 13.467], [3.154, 6.621, 16.984], [5.359, 1.572, 15.532], [1.553, 2.202, 16.544], [1.114, -0.116, 18.143], [5.618, 3.365, 18.495]]}, "run_times": ["melt and quench of 2 cells with the learned potential PET-MAD, 64 runs (168 atoms): 2,266 to 6,217 s each on 4 vCPUs (AMD EPYC, Intel Xeon).", "r²SCAN relaxation, 128 runs (168 atoms): 132 to 744 s each on 16 vCPUs (AMD EPYC, Intel Xeon).", "HSE06 single point, 4 runs (168 atoms): 416 to 631 s each on 16 vCPUs (AMD EPYC)."]}